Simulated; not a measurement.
{"formula": "Ca4Zr3TaN8", "space_group": "R-3m", "property": "orbital make-up of the electronic states", "method": {"name": "r²SCAN, with Löwdin's projections of the states", "program": "our DFT code", "known_error": "In our tests on 61 crystals, our DFT code and VASP agreed within 0.05 eV on a centre and 1 point on a share nine times in ten, but another choice of orbitals often changes a share by 10 to 60% of itself, and typically moves a centre by 0.1 eV, or by 0.3 for an early metal's d and 0.7 for a metal's p."}, "notes": ["Our DFT code projects the states on free atoms' orbitals, made orthogonal by Löwdin's method, and our own script averages over energy, so counts and shares are approximate.", "A shell's centre is the mean energy of the middle 80% of its filled states, over all its element's atoms, and its marks are the means around their 10% and 90% points. Its count includes its share of the bonds, so a formally empty shell has one too.", "What a shell has below the lowest energy that is counted, as in the 2s bands of N, O and F, is left out, so its count can be short.", "Energies are from the Fermi level, and states are counted down to −12 eV. A shell may have gaps between its marks, so its centre is a mean and needn't be a level. Weight in a distant band can pull a mark far out, and the centre too.", "Densities of states are of both spins, and are converged to about 5%, except beside narrow peaks and in dips. Those at the Fermi level are averaged over about 0.1 eV, so beside a steep edge they take in its tail.", "The rest of the states lies in shells that aren't named, such as most elements' outer s, or in no orbital, as between the atoms. Most metals' empty p shells aren't projected on, so their neighbours' counts and shares take in part of that weight.", "The empty d shell of Ca is projected on for the shares, and not for the counts.", "The d shell of Ca is wide enough to take in part of the neighbours' states, so its weight at the Fermi level can be too high.", "These states are calculated without spin–orbit coupling, which would split Ta 5d."], "structure": {"cell": {"a": 6.541, "c": 16.719}, "sites": [["Ca", "3a", 0, 0, 0], ["Ca", "9e", 0.5, 0, 0], ["Zr", "9d", 0.5, 0, 0.5], ["Ta", "3b", 0, 0, 0.5], ["N", "6c", 0, 0, 0.2383], ["N", "18h", 0.1609, 0.8391, 0.5709]], "relaxed_in": "r²SCAN", "starting_structure": "a calculated one from the Alexandria database"}, "values": {"filled_shells": {"Zr 4d": {"electrons_per_atom": 2.1, "centre_eV": -4.35, "lower_mark_eV": -5.7, "upper_mark_eV": -2.3}, "Ta 5d": {"electrons_per_atom": 2.8, "centre_eV": -4.82, "lower_mark_eV": -5.8, "upper_mark_eV": -2.4}, "N 2p": {"electrons_per_atom": 4.4, "centre_eV": -3.9, "lower_mark_eV": -5.5, "upper_mark_eV": -2.5}}, "states_at_the_fermi_level_per_eV_per_atom": 0.13, "mean_states_per_eV_per_atom_in_ranges_from_the_fermi_level": {"−1.5 to 0 eV": 0.042, "−0.3 to 0 eV": 0.11, "0 to 0.3 eV": 0.15, "0 to 1.5 eV": 0.28}, "shares_at_the_fermi_level_percent": {"Zr 4d": 32, "Ca 3d": 28, "Ta 5d": 19, "N 2p": 18, "the rest": 4}, "states_at_the_fermi_level_per_eV_per_atom_of_its_element": {"Ca 3d": 0.15, "Zr 4d": 0.22, "Ta 5d": 0.39, "N 2p": 0.046}}, "ground_state": {"method": "r²SCAN", "program": "our DFT code", "energy_above_hull_meV_per_atom": 0, "magnetic_order": "none"}, "notes_on_the_results": {"notes": ["Within 1.5 eV of the Fermi level the density of states, per eV and atom and averaged over about 0.1 eV, is highest (0.44) at +1.30 eV. Unaveraged, it is under 0.002, as in a gap or a very light band, from about −1.64 to −0.89 eV.", "The remaining notes are on the crystal's structure and ground state.", "The ground state's Fermi level lies about 0.9 eV above a gap of about 0.7 eV, with 1 electron between them for every 16 atoms."]}, "run_times": {"this_property": ["Our DFT code, r²SCAN single point with density of states, 2 runs (16 atoms, 7×7×7 k-mesh, 12×12×12 k-mesh for the density of states): 20 to 23 s each on 16 vCPUs (AMD EPYC).", "Of these, the runs added for the analysis of the shells (methods run: r²SCAN) used 5.3 vCPU-minutes.", "Of these, the runs added for the analysis of the Fermi level (methods run: r²SCAN) used 6.1 vCPU-minutes.", "A calculation may also rest on runs that weren't added for it."]}}